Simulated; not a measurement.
{"formula": "K2MnSnI6", "space_group": "R-3", "property": "Mössbauer parameters", "of": {"nucleus": "119Sn"}, "method": {"name": "r²SCAN+rVV10", "program": "dft", "known_error": "In our tests its isomer shifts missed 27 measured ones by 0.12 mm/s on average, and its splittings were typically a quarter off, and too large for tin(II)."}, "notes": ["The parameters are for atoms at rest. Velocities are for the γ ray of 23.87 keV. They are calculated without the U, on the structure and in the magnetic order that r²SCAN+U+rVV10 gave. The splitting has the sign of eQVzz, for the excited level's tabulated quadrupole moment Q of −132 mb (Stone, IAEA, INDC(NDS)-0833, 2021).", "The hyperfine field rests on the calculated magnetic order, leaves out its orbital and dipolar parts, and isn't given as a value. At Sb in Pd₂MnSb it was 15% too large (Phys. Rev. C 13, OSTI 7362589).", "The isomer shift is against CaSnO₃ or SnO₂, from the density at the nucleus by a straight line that is fitted to the measured shifts of 27 sites. How well it ranks similar crystals hasn't been tested.", "Spin–orbit coupling is left out, which can move the gradients at and beside Sn and I. In our tests it moved some heavy elements' by next to nothing, and Bi's in Bi₂Se₃ by over half.", "The gradients are those of the magnetic state, whose order, uneven filling of the orbitals or slight distortion can give a site a gradient or an asymmetry that the structure's symmetry forbids.", "The remaining notes are on the crystal's structure and ground state.", "In our tests on five chlorides and bromides, the gap in r²SCAN with a U was up to 1.5 eV too narrow.", "r²SCAN+U+rVV10 can choose the wrong magnetic order, or give one to a crystal that really has none."], "structure": {"cell": {"a": 8.34, "c": 20.084}, "sites": [["K", "6c", 0, 0, 0.2196], ["Mn", "3a", 0, 0, 0], ["Sn", "3b", 0, 0, 0.5], ["I", "18f", 0.0167, 0.4155, 0.748]], "relaxed_in": "r²SCAN+U+rVV10 (U = 1.7 eV on Mn)", "starting_structure": "a calculated one from the Alexandria database"}, "values": {"sites": {"Sn": {"isomer_shift_mm_per_s": 3.99, "quadrupole_splitting_mm_per_s": -0.1, "Vzz_1e21_V_per_m2": 1.19, "asymmetry": 0.17, "Vzz_axis": "along c", "contact_hyperfine_field_T": null}}}, "ground_state": {"method": "r²SCAN+U+rVV10", "program": "dft", "energy_above_hull_meV_per_atom": 48, "magnetic_order": "antiferromagnetic"}, "notes_on_the_results": {"notes": ["At Sn the calculation gives a contact hyperfine field of zero.", "By Löwdin's projections, Sn's valence shell holds 1.95 s and 1.66 p electrons, of which the p orbital along the axis of Vzz holds 0.54 electrons, and the two across it 0.56 each on average. These counts move charge from anions to cations, so they compare only between sites with like neighbours, and to about 0.03 electron. In our tests an imbalance of under 0.2 electron followed the gradient poorly. In a few test crystals an s electron was worth about +3.6 mm/s of shift, and a p electron −0.4."]}, "run_times": {"this_property": ["r²SCAN+rVV10 single point, 2 runs (20 atoms, spin-polarised): 7 s (18 k-points) and 67 s (60 k-points) on 16 vCPUs.", "r²SCAN+rVV10 single point with electric field gradients (20 atoms, 60 k-points, spin-polarised): 84 s on 16 vCPUs (Intel Xeon).", "r²SCAN+rVV10 single point (20 atoms, 60 k-points, spin-polarised): 3.6 min on 16 vCPUs (Intel Xeon).", "Together these used 1.7 vCPU-hours."]}}